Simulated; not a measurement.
{"series": "Al(CH3)2BrCl* → Al(CH3)2Cl* + Br*, on the clean faces of conductors", "what_changes": "the face", "about": "These values are gathered from the members' own records, and the series may have further members that aren't given here. A pair of members is compared in the methods that have both. The methods disagree on it if two put it in opposite orders, each by more than any stated margin, and it's otherwise too close to tell if one is within that margin. Signs are counted likewise. A percentage is null where the mean size is within the margin. Agreement between methods doesn't show that they're right.", "quantities": [{"quantity": "the reaction's energy, in eV", "methods_and_checks": ["Plane-wave PAW DFT. rev-vdW-DF2 made the structures and vibrations, from starts that learned potentials proposed, and r²SCAN+rVV10, optB88-vdW and RPBE are single points on those structures. optB88-vdW is close kin to rev-vdW-DF2, so their agreement shows little, and RPBE has no dispersion, so it binds large fragments too weakly. A star marks what is adsorbed. Each fragment is alone in its cell on a clean face, where a film that grows is crowded and rough. Energies are electronic, with no zero-point energy unless they say so. Against 9 binding energies of H, O and small molecules on Ru, Rh and Ir, derived from measurements, the mean absolute error was 0.33 eV (29% of the mean size) in rev-vdW-DF2, 0.49 (43%) in r²SCAN+rVV10, 0.33 (29%) in optB88-vdW and 0.29 (25%) in RPBE. In rev-vdW-DF2, all of them were too strong. RPBE's error is mostly that of NH₃ and two alkanes, which it binds too weakly or not at all. In rev-vdW-DF2, 7 differences between them of over 0.2 eV (0.61 on average) were 25% off, and 100% had the right sign. So rev-vdW-DF2 missed our pass mark (0.2 eV and 25%, with differences under 50% off and 85% right in sign). Trends between faces are barely tested. No measured case had a halogen, a precursor or a large ligand, or was on Mo or a compound. In all 26 whole reactions that were checked against tabulated enthalpies (of metal halides, carbonyls and RuO₄), all four methods put the way from the gaseous precursor to the film too far uphill, by a mean 1.6 to 1.9 eV a molecule (47% to 57% of the mean size). Their spread doesn't show this error, and how it's shared among the steps is unknown."], "members": [{"member": "Al₃Sc(111)", "note": "Al(CH3)2Cl* is taken as it lands from the gas, with no full bond from its Al to the slab. A form with one may be much lower, and may be the one in which it lands on another face.", "rev-vdW-DF2": -0.42, "r²SCAN+rVV10": -0.46, "optB88-vdW": -0.36, "RPBE": -0.31}, {"member": "Al₃Ta(110)", "rev-vdW-DF2": -0.29, "r²SCAN+rVV10": -0.41, "optB88-vdW": -0.16, "RPBE": -0.09}, {"member": "Al₃Ti(110)", "rev-vdW-DF2": 0.06, "r²SCAN+rVV10": 0.05, "optB88-vdW": 0.18, "RPBE": 0.26}, {"member": "D0₂₃-ZrAl₃(110)", "rev-vdW-DF2": -0.49, "r²SCAN+rVV10": -0.57, "optB88-vdW": -0.34, "RPBE": -0.25}, {"member": "γ-TiAl(110)", "rev-vdW-DF2": -0.11, "r²SCAN+rVV10": -0.2, "optB88-vdW": 0.02, "RPBE": 0.11}]}, {"quantity": "the barrier, as the rise from the reactants to the highest of them, the top and the products, in eV"}]}